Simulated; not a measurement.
{"formula": "Mg6IrAg5", "space_group": "Immm", "property": "optical response and colour of a metal", "method": {"name": "r²SCAN", "program": "dft", "known_error": "In our tests on 21 metals, its reflectance near 633 nm missed the measured one by 4 percentage points in the median, but by 19 to 28 in copper, TiN and AuAl₂, and in an earlier test by 38 in VN."}, "notes": ["The spectrum is that of independent particles, without local fields or spin–orbit coupling. The free electrons' damping isn't calculated, but taken as 0.1 eV. The transitions between bands are smeared by 0.1 eV, and their lifetimes, which would smooth peaks and dips, are left out.", "A reflectance is a flat surface's at normal incidence, and the colour is that of its mirror reflection in daylight. They and ε are means over polarisations. The film is free-standing and has that mean ε, and the sunlight is AM1.5G. The sphere is far smaller than the wavelength, and a value for a range is a mean over photon energy. The dip is the lowest clear local minimum from 390 to 750 nm, and its place is only rough.", "r²SCAN puts the filled d bands of Ag too high, so any transitions from them begin too low, in a true metal by some tenths of an eV.", "The lowest plasmon is taken as the first energy at which ε₁ rises through zero with an ε₂ under 2, or under 5 if that zero is sharp. The strongest peak of energy loss can lie far higher. Over 8 eV ε₁ often grazes zero, so the plasmon can be many eV wide, and another zero could have counted. Its energy hasn't been tested against measurement."], "values": {"unscreened_plasma_energy_of_free_electrons_eV": 5.92, "least_unscreened_plasma_energy_over_polarisations_eV": 5.41, "polarisation_of_plasmon_and_onset": "along b", "lowest_plasmon_eV": 8.99, "interband_onset_eV": null, "reflectance_percent": {"450 nm": 72, "550 nm": 66, "633 nm": 70, "650 nm": 72}, "permittivity_at_633_nm": {"ε1": -12, "ε2": 12}, "dip_in_reflectance": {"wavelength_nm": 570, "reflectance_percent": 66}, "interband_ε2": {"0.5 eV": 147, "0.75 eV": 65, "1 eV": 32, "1.25 eV": 20, "1.5 eV": 14, "2 eV": 12, "3 eV": 6.4, "5 eV": 3.8}, "plasmonic_quality_−ε1/ε2_at_633_nm": 0.99, "colour_CIELAB": {"L*": 86, "a*": 2, "b*": -4, "C*": 4}, "sunlight_absorbed_by_an_opaque_piece_percent": 22, "daylight_through_a_10_nm_film_percent": 27, "width_of_hyperbolic_range_eV": 0.0, "absorption_of_a_small_sphere_in_water_um2_per_um3": {"400 to 700 nm": 17, "700 to 1350 nm": 2.7}, "mean_interband_ε2_from_800_to_2500_nm": 46}, "structure": {"cell": {"a": 4.624, "b": 6.481, "c": 13.923}, "sites": [["Mg", "4g", 0, 0.2322, 0], ["Mg", "8l", 0, 0.2582, 0.3408], ["Ir", "2b", 0, 0.5, 0.5], ["Ag", "2c", 0.5, 0.5, 0], ["Ag", "4i", 0, 0, 0.1726], ["Ag", "4j", 0.5, 0, 0.3309]], "relaxed_in": "r²SCAN", "starting_structure": "a calculated one from the Alexandria database"}, "ground_state": {"method": "r²SCAN", "program": "dft", "energy_above_hull_meV_per_atom": 5, "magnetic_order": "none"}, "notes_on_the_results": {"notes": ["The free electrons' plasma energy is 5.92 eV (6.1 along a, 6.2 along b and 5.4 along c). The plasmon is given for light polarised along b, where the crystal conducts best. With the transitions between bands, the lowest plasmon lies at 8.99 eV, where that polarisation's ε₁ rises through zero and ε₂, with the free electrons' part, is 1.6.", "Up to 8 eV, the mean ε₂ of the transitions between bands has a local peak of 3.9 at 4.9 eV. For light polarised along b, the ε₂ of the transitions between bands is already over 1 at 0.3 eV, the lowest energy that is looked at, so no onset is given. A clear window, in which it stays under 1 just above the plasmon, is looked for only where the plasmon lies under 5 eV.", "At 633 nm, depending on the polarisation, it reflects 72% along a, 66% along b and 73% along c, a contrast of 7 points.", "Between 0.5 and 5 eV, a small sphere of it in water absorbs with its most prominent peak at 4.08 eV, where its cross-section for each volume is 159 μm² per μm³ and ε is −3.3 + 2.7i for the polarisation that absorbs most. The sphere's plasmon needs ε₁ near −3.5 and a small ε₂."]}, "run_times": {"this_property": ["r²SCAN single point with independent-particle optics (12 atoms, 320 k-points, 160-point k-mesh for the optics, 156 bands, k·p interpolation between the k-points): 2.4 min on 4 vCPUs (AMD EPYC)."]}}